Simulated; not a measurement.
{"formula": "K2Bi(CO3)(PO4)", "space_group": "P2_1/m", "property": "electric field gradients and quadrupole couplings", "method": {"name": "r²SCAN", "program": "dft", "known_error": "In our tests on 74 crystals, 83 quadrupole couplings of various elements lay typically 10% from the measured ones, and within 25% four times in five, though small ones can be far off."}, "notes": ["The gradients are for atoms at rest. Vzz is the tensor's principal value of largest size. A coupling is the size of eQVzz/h, for the isotope's tabulated quadrupole moment Q (Stone, IAEA, INDC(NDS)-0833, 2021, and for Bi arXiv:2503.19488). A site's number counts its element's sites in the structure's order. The gradients are calculated with harder PAW data than usual, which can change the gradients at elements other than Bi by about a tenth.", "Spin–orbit coupling is left out, which can move the gradients at and beside Bi. In our tests it moved some heavy elements' by next to nothing, and Bi's in Bi₂Se₃ by over half.", "The remaining notes are on the crystal's structure and ground state.", "With spin–orbit coupling a gap in r²SCAN is usually too narrow, so it needn't be nearer the real one than the gap without."], "values": {"sites": {"K": {"Vzz_1e21_V_per_m2": 0.83, "asymmetry": 0.71, "isotope": "39K", "quadrupole_coupling_size_MHz": 1.21, "highest_NQR_line_MHz": 0.655}, "Bi": {"Vzz_1e21_V_per_m2": -24.8, "asymmetry": 0.58, "Vzz_axis": "at 13° to its shortest bond (to O)", "isotope": "209Bi", "quadrupole_coupling_size_MHz": 253, "highest_NQR_line_MHz": 41.1}, "C": {"Vzz_1e21_V_per_m2": 3.89, "asymmetry": 0.5}, "P": {"Vzz_1e21_V_per_m2": -2.21, "asymmetry": 0.59}, "O1": {"Vzz_1e21_V_per_m2": 11.4, "asymmetry": 0.01, "isotope": "17O", "quadrupole_coupling_size_MHz": 7.04, "highest_NQR_line_MHz": 2.11}, "O2": {"Vzz_1e21_V_per_m2": -12.7, "asymmetry": 0.68, "isotope": "17O", "quadrupole_coupling_size_MHz": 7.88, "highest_NQR_line_MHz": 2.2}, "O3": {"Vzz_1e21_V_per_m2": 7.96, "asymmetry": 0.12, "isotope": "17O", "quadrupole_coupling_size_MHz": 4.93, "highest_NQR_line_MHz": 1.47}, "O4": {"Vzz_1e21_V_per_m2": 11.2, "asymmetry": 0.34, "isotope": "17O", "quadrupole_coupling_size_MHz": 6.93, "highest_NQR_line_MHz": 2.03}, "O5": {"Vzz_1e21_V_per_m2": 7.97, "asymmetry": 0.79, "isotope": "17O", "quadrupole_coupling_size_MHz": 4.93, "highest_NQR_line_MHz": 1.35}, "O6": {"Vzz_1e21_V_per_m2": 9.0, "asymmetry": 0.33, "isotope": "17O", "quadrupole_coupling_size_MHz": 5.57, "highest_NQR_line_MHz": 1.64}}}, "structure": {"cell": {"a": 5.898, "b": 7.091, "c": 9.833, "beta": 91.49}, "sites": [["K", "4f", 0.2617, 0.0151, 0.2164], ["Bi", "2e", 0.1862, 0.25, 0.6062], ["C", "2e", 0.2527, 0.25, 0.8835], ["P", "2e", 0.7413, 0.25, 0.4161], ["O", "2e", 0.0546, 0.25, 0.8181], ["O", "2e", 0.2702, 0.25, 0.0094], ["O", "2e", 0.4849, 0.25, 0.3942], ["O", "2e", 0.4258, 0.25, 0.8033], ["O", "2e", 0.8007, 0.25, 0.5729], ["O", "4f", 0.144, 0.5745, 0.6467]], "relaxed_in": "r²SCAN", "starting_structure": "a calculated one from the Materials Project"}, "ground_state": {"method": "r²SCAN", "program": "dft", "energy_above_hull_meV_per_atom": 10, "magnetic_order": "none"}, "notes_on_the_results": {"notes": ["By Löwdin's projections, Bi's p orbital along the axis of Vzz holds 0.56 electrons, and the two across it 0.48 each on average. These counts move charge from anions to cations, so they compare only between sites with like neighbours, and to about 0.03 electron. In our tests an imbalance of under 0.2 electron followed the gradient poorly.", "The remaining notes are on the crystal's structure and ground state.", "Without spin–orbit coupling, a wide gap in r²SCAN of an oxide of Bi is typically within about 10% of the measured edge of absorption."]}, "run_times": {"this_property": ["r²SCAN single point with electric field gradients (24 atoms, 90 k-points, 800 eV cutoff): 19 s on 16 vCPUs (AMD EPYC).", "r²SCAN single point (24 atoms, 90 k-points): 25 s on 16 vCPUs (Intel Xeon).", "Together these used 12 vCPU-minutes."]}}